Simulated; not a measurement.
{"formula": "Na2Ca3Br8", "space_group": "C2/m", "property": "orbital make-up of the electronic states", "method": {"name": "r²SCAN+rVV10, with Löwdin's projections of the states", "program": "our DFT code", "known_error": "In our tests on 61 crystals, our DFT code and VASP agreed within 0.05 eV on a centre and 1 point on a share nine times in ten, but another choice of orbitals often changes a share by 10 to 60% of itself, and typically moves a centre by 0.1 eV, or by 0.3 for an early metal's d and 0.7 for a metal's p."}, "notes": ["Our DFT code projects the states on free atoms' orbitals, made orthogonal by Löwdin's method, and our own script averages over energy, so counts and shares are approximate.", "A shell's centre is the mean energy of the middle 80% of its filled states, over all its element's atoms, and its marks are the means around their 10% and 90% points. Its count includes its share of the bonds, so a formally empty shell has one too.", "Energies are from the valence-band top, and states are counted down to −17 eV. A shell may have gaps between its marks, so its centre is a mean and needn't be a level. Weight in a distant band can pull a mark far out, and the centre too.", "The shares of the highest filled and the lowest empty state are means over any states that are degenerate with them. Those within 0.3 eV can differ, since a flatter band nearby can outweigh that state.", "The rest of the states lies in shells that aren't named, such as most elements' outer s, or in no orbital, as between the atoms. At the lowest empty state it is so large that the named shells are a poor description. Most metals' empty p shells aren't projected on, so their neighbours' counts and shares take in part of that weight.", "The empty d shell of Ca is projected on for the shares, and not for the counts.", "The d shell of Ca is wide enough to take in part of the neighbours' states, so its weight in the filled states can be too high.", "These states are calculated without spin–orbit coupling, which would split Br 4p.", "The remaining notes are on the crystal's structure and ground state.", "The gap of a halide in r²SCAN+rVV10 is typically 25 to 35% too narrow, by our tests."], "caution": "The crystal's structure or ground state is in some doubt; see the notes after the results.", "structure": {"cell": {"a": 13.383, "b": 8.446, "c": 7.217, "beta": 92.49}, "sites": [["Na", "4i", 0.2825, 0, 0.9769], ["Ca", "2a", 0, 0, 0], ["Ca", "4h", 0, 0.2547, 0.5], ["Br", "4i", 0.1198, 0, 0.3385], ["Br", "4i", 0.3789, 0, 0.6369], ["Br", "8j", 0.126, 0.2319, 0.8375]], "relaxed_in": "r²SCAN+rVV10", "starting_structure": "a calculated one from the Alexandria database"}, "values": {"filled_shells": {"Br 4p": {"electrons_per_atom": 5.7, "centre_eV": -1.08, "lower_mark_eV": -2.0, "upper_mark_eV": -0.3}}, "shares_within_0.3_eV_of_the_valence_band_top_percent": {"Br 4p": 98, "Ca 3d": 2, "the rest": 1}, "shares_within_0.3_eV_of_the_conduction_band_bottom_percent": {"Ca 3d": 78, "Br 4p": 5, "the rest": 18}, "shares_of_the_highest_filled_state_percent": {"Br 4p": 99, "Ca 3d": 1, "the rest": 1}, "shares_of_the_lowest_empty_state_percent": {"Ca 3d": 6, "Br 4p": 1, "the rest": 93}}, "ground_state": {"method": "r²SCAN+rVV10", "program": "our DFT code", "energy_above_hull_meV_per_atom": 19, "magnetic_order": "none"}, "notes_on_the_results": {"notes": ["The remaining notes are on the crystal's structure and ground state.", "The crystal's relaxation moved far from the starting structure."]}, "run_times": {"this_property": ["Our DFT code, r²SCAN+rVV10 single point with density of states, 2 runs (13 atoms, 4×4×4 k-mesh, 8×8×8 k-mesh for the density of states): 25 s each on 16 vCPUs (AMD EPYC).", "Of these, the runs added for the analysis of the shells (methods run: r²SCAN+rVV10) used 6.7 vCPU-minutes.", "Of these, the runs added for the analysis of the band edges (methods run: r²SCAN+rVV10) used 6.7 vCPU-minutes.", "A calculation may also rest on runs that weren't added for it."]}}